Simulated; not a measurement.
{"formula": "UP2O8I", "space_group": "C2/m", "property": "effective masses", "method": {"name": "r²SCAN without spin–orbit coupling or phonons, as the bare bands' conductivity masses, averaged over each edge's carriers at 300 K", "program": "The DFT code and BoltzTraP2 26.3.1"}, "notes": ["A carrier's mass is the harmonic mean over directions.", "The distance to the next band is the least at one k-point, among the states within 0.1 eV of the edge.", "The masses are averaged over magnetic domains.", "The moments are held in their order, which a real crystal may have lost at 300 K. Another order, even of nearly the same energy, can halve or double a heavy mass.", "Values are capped at 50 mₑ. A heavier mass is only rough, and the interpolation's noise can make it far too light.", "In reality an actinide's 5f bands are much changed by spin–orbit coupling and by correlation, which are left out, so the figures for any edge that is made of them are only a rough guide.", "The remaining notes are on the crystal's structure and ground state.", "A partly filled 5f shell has several states in r²SCAN, and a calculation can end in one that is up to 0.1 eV per atom above the lowest, with another gap and another ranking of the magnetic orders.", "The ground state's moments on uranium are the spins alone, without the orbital moments that spin–orbit coupling brings. The real moments on uranium, and their order, may be quite different, or they may vanish.", "r²SCAN puts the filled 5f levels of uranium too high and the empty ones too low, so the real gap may be much wider than r²SCAN's, as it was by 1.5 to 2 eV in our tests of three dioxides.", "The ground state's two gaps alone don't show whether spin–orbit coupling has inverted the bands.", "With spin–orbit coupling a gap in r²SCAN is usually too narrow, unless the bands are inverted, so it needn't be nearer the real one than the gap without.", "r²SCAN can choose the wrong magnetic order, or give one to a crystal that really has none."], "caution": "Some of these results are doubtful; see the notes after them.", "values": {"electron_mass_mₑ": 4.6, "electron_masses_by_direction_mₑ": {"along a": 2.1, "along b": 5.8, "normal to the ab plane": "over 50"}, "electron_density_of_states_mass_mₑ": 6.3, "effective_density_of_conduction_states_at_300_K_per_cm3": 4e+20, "distance_to_the_next_conduction_band_of_its_spin_eV": 0.05, "hole_mass_mₑ": 5.8, "hole_masses_by_direction_mₑ": {"along b": 2.5, "along a": 8.3, "normal to the ab plane": "over 50"}, "hole_density_of_states_mass_mₑ": 6.6, "effective_density_of_valence_states_at_300_K_per_cm3": 4.2e+20, "distance_to_the_next_valence_band_of_its_spin_eV": 0.05}, "structure": {"cell": {"a": 9.611, "b": 5.578, "c": 9.05, "beta": 105.43}, "sites": [["U", "2a", 0, 0, 0], ["P", "4i", 0.289, 0, 0.8005], ["O", "4i", 0.1702, 0, 0.8873], ["O", "4i", 0.2281, 0, 0.6291], ["O", "8j", 0.1149, 0.277, 0.1466], ["I", "2c", 0, 0, 0.5]], "relaxed_in": "r²SCAN", "starting_structure": "a calculated one from the Alexandria database"}, "ground_state": {"method": "r²SCAN", "program": "dft", "energy_above_hull_meV_per_atom": 4, "magnetic_order": "antiferromagnetic", "kind_of_order_is_decided_in_this_method": false}, "notes_on_the_results": {"notes": ["Electrons: 2.14 mₑ along a, 5.80 along b and 160 normal to the ab plane, with a harmonic mean of 4.64. Their density-of-states mass, with all bands and valleys, is 6.31 mₑ. At the edge's own wavevector, the next band of its spin lies 0.13 eV higher. Among the states within 0.1 eV of the edge, that vertical distance falls to about 0.05 eV.", "Holes: 2.53 mₑ along b, 8.34 along a and 550 normal to the ab plane, with a harmonic mean of 5.81. Their density-of-states mass, with all bands and valleys, is 6.57 mₑ. At the edge's own wavevector, the next band of its spin lies 0.21 eV lower. Among the states within 0.1 eV of the edge, that vertical distance falls to about 0.05 eV.", "The gap of these bands, 1.02 eV, is well under HSE06's, 2.02, so their edges may be other states than the real ones, or have other shapes.", "The magnetic cell is twice as large as the crystal's primitive cell. That folds the bands, so the next band can be the same one, brought from another wavevector.", "The remaining notes are on the crystal's structure and ground state.", "The magnetic order is undecided, since the lowest states are too close to rank with confidence.", "The gap depends on the order: in r²SCAN and on the same k-points, another state, with a net moment of 1.0 μB per formula unit, has a gap that is 0.06 eV narrower."], "on_the_method": {"known_error": "We have no test on magnets or on bands as narrow as its electrons' and holes', whose masses depend strongly on the functional, and whose real carriers often hop as small polarons."}}, "run_times": {"this_property": ["r²SCAN single point with band energies, 5 runs (24 atoms, 96 k-points, spin-polarised): from 46 s (bands at 61 k-points) to 3.9 min (bands at 161 k-points) on 16 vCPUs, summing to 10 min.", "BoltzTraP2, band interpolation and Boltzmann transport (24 atoms, 26 bands, 477 irreducible k-points): 16 s on 4 vCPUs (Intel Xeon).", "Together these used 2.8 vCPU-hours."]}}